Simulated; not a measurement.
{"formula": "Sc3CoSi2", "space_group": "Pnma", "property": "plasma frequency and Fermi velocity", "method": {"name": "r²SCAN", "program": "The DFT code and BoltzTraP2 26.3.1", "known_error": "In our tests on 28 metals, its plasma frequencies missed the measured ones by 13% in the median and were mostly too high, most of all in the magnets Fe and FeSn, at 1.7 and 2.6 times the measured."}, "notes": ["BoltzTraP2 interpolated the bands from 99 irreducible k-points. The sums over the Fermi surface are at 300 K, without spin–orbit coupling. The plasma frequency is Drude's, unscreened. All electrons are taken to have one mean free path λ, which isn't calculated. Correlations that make electrons heavier are left out.", "These are the figures of the magnetic order that is given, and can change much with that order.", "The remaining notes are on the crystal's structure and ground state.", "r²SCAN puts the magnetic metals Cr, Fe and Co too low in energy beside many of their compounds, so one that has been made can seem unstable, most of all where that element is among its competing phases.", "r²SCAN can give a metal moments that are too large, or that the real one lacks, and can choose the wrong order."], "caution": "The crystal's structure or ground state is in some doubt; see the notes after the results.", "values": {"plasma_frequency_eV": 1.38, "rms_fermi_velocity_1e5_m_per_s": 1.65, "resistivity_times_mean_free_path_1e-16_ohm_m2": 45.4, "lowest_plasma_frequency_eV": 1.15, "highest_plasma_frequency_eV": 1.6, "resistivity_times_mean_free_path_along_best_axis_1e-16_ohm_m2": 34.3, "resistivity_times_mean_free_path_along_worst_axis_1e-16_ohm_m2": 61.8, "spin_polarisation_of_current_percent": -17}, "structure": {"cell": {"a": 10.698, "b": 4.019, "c": 9.908}, "sites": [["Sc", "4c", 0.0516, 0.25, 0.1324], ["Sc", "4c", 0.2266, 0.25, 0.8058], ["Sc", "4c", 0.3668, 0.25, 0.0701], ["Co", "4c", 0.1223, 0.25, 0.3821], ["Si", "4c", 0.3112, 0.25, 0.5039], ["Si", "4c", 0.4868, 0.25, 0.8266]], "relaxed_in": "r²SCAN", "starting_structure": "a calculated one from the Alexandria database"}, "ground_state": {"method": "r²SCAN", "program": "dft", "energy_above_hull_meV_per_atom": 62, "magnetic_order": "ferrimagnetic", "kind_of_order_is_decided_in_this_method": false}, "notes_on_the_results": {"notes": ["The plasma frequency is 1.60 eV along b, 1.36 along a and 1.15 along c, with a root mean square of 1.38.", "The resistivity times λ is 34.3 × 10⁻¹⁶ Ω m² along b, 48.3 along a and 61.8 along c, with a harmonic mean of 45.4.", "The mean plasma frequency is 0.89 eV for the majority spin and 1.06 eV for the minority spin, which add in squares. In these sums the two spins have 0.21 and 0.27 states per eV and atom, with root-mean-square velocities of 1.61 and 1.68 × 10⁵ m/s. With one relaxation time, the current's spin polarisation is 17%, in favour of the minority spin.", "The remaining notes are on the crystal's structure and ground state.", "The magnetic order is undecided, since the lowest states are too close to rank with confidence."]}, "run_times": {"this_property": ["r²SCAN single point with band energies, 3 runs (24 atoms, 224 k-points, spin-polarised): from 58 s (bands at 46 k-points) to 2.4 min (bands at 320 k-points) on 16 vCPUs (AMD EPYC), summing to 4.8 min.", "BoltzTraP2, band interpolation and Boltzmann transport, 2 runs (24 atoms): 4 s (28 bands, 46 irreducible k-points) and 4 s (27 bands, 99 irreducible k-points) on 4 vCPUs (AMD EPYC).", "Together these used 77 vCPU-minutes."]}}